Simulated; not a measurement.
{"formula": "ScHfCu4", "space_group": "F-43m", "property": "optical response and colour of a metal", "method": {"name": "r²SCAN", "program": "dft", "known_error": "In our tests on 21 metals, its reflectance near 633 nm missed the measured one by 4 percentage points in the median, but by 19 to 28 in copper, TiN and AuAl₂, and in an earlier test by 38 in VN."}, "notes": ["The spectrum is that of independent particles, without local fields or spin–orbit coupling. The free electrons' damping isn't calculated, but taken as 0.1 eV. The transitions between bands are smeared by 0.1 eV, and their lifetimes, which would smooth peaks and dips, are left out.", "A reflectance is a flat surface's at normal incidence, and the colour is that of its mirror reflection in daylight. They and ε are means over polarisations. The film is free-standing and has that mean ε, and the sunlight is AM1.5G. The sphere is far smaller than the wavelength, and a value for a range is a mean over photon energy. The dip is the lowest clear local minimum from 390 to 750 nm, and its place is only rough.", "r²SCAN puts the filled d bands of Cu too high, so any transitions from them begin too low, in a true metal by some tenths of an eV.", "The lowest plasmon is taken as the first energy at which ε₁ rises through zero with an ε₂ under 2, or under 5 if that zero is sharp. The strongest peak of energy loss can lie far higher. Over 8 eV ε₁ often grazes zero, so the plasmon can be many eV wide, and another zero could have counted. Its energy hasn't been tested against measurement."], "values": {"unscreened_plasma_energy_of_free_electrons_eV": 4.4, "lowest_plasmon_eV": 13.08, "interband_onset_eV": null, "reflectance_percent": {"450 nm": 48, "550 nm": 52, "633 nm": 51, "650 nm": 51}, "permittivity_at_633_nm": {"ε1": -0.93, "ε2": 16}, "dip_in_reflectance": {"wavelength_nm": 400, "reflectance_percent": 44}, "interband_ε2": {"0.5 eV": 64, "0.75 eV": 51, "1 eV": 31, "1.25 eV": 25, "1.5 eV": 20, "2 eV": 16, "3 eV": 11, "5 eV": 9.7}, "plasmonic_quality_−ε1/ε2_at_633_nm": 0.06, "colour_CIELAB": {"L*": 77, "a*": -3, "b*": 3, "C*": 4}, "sunlight_absorbed_by_an_opaque_piece_percent": 39, "daylight_through_a_10_nm_film_percent": 27, "absorption_of_a_small_sphere_in_water_um2_per_um3": {"400 to 700 nm": 19, "700 to 1350 nm": 6.2}, "mean_interband_ε2_from_800_to_2500_nm": 37}, "structure": {"cell": {"a": 7.059}, "sites": [["Sc", "4a", 0, 0, 0], ["Hf", "4c", 0.25, 0.25, 0.25], ["Cu", "16e", 0.625, 0.625, 0.625]], "relaxed_in": "r²SCAN", "starting_structure": "a calculated one from the Alexandria database"}, "ground_state": {"method": "r²SCAN", "program": "dft", "energy_above_hull_meV_per_atom": 87, "magnetic_order": "none"}, "notes_on_the_results": {"notes": ["The mean ε₁ first rises through zero at 3.15 eV, but with an ε₂ of 11 that is too damped to count as a plasmon. The lowest zero that is sharp, or has little loss, is the plasmon at 13.08 eV.", "Up to 8 eV, the mean ε₂ of the transitions between bands has local peaks of 11 at 4.8 eV, 6.4 at 6.6 eV and 5.7 at 7.4 eV. It is already over 1 at 0.3 eV, the lowest energy that is looked at, so no onset is given. A clear window, in which it stays under 1 just above the plasmon, is looked for only where the plasmon lies under 5 eV.", "Between 0.5 and 5 eV, a small sphere of it in water absorbs with its most prominent peak at 4.16 eV, where its cross-section for each volume is 52 μm² per μm³ and ε is −0.95 + 7.8i. The sphere's plasmon needs ε₁ near −3.5 and a small ε₂.", "The remaining notes are on the crystal's structure and ground state.", "Another structure of this formula, one from OQMD in space group P4/mmm, lies 70 meV per atom below the crystal."]}, "run_times": {"this_property": ["r²SCAN single point with independent-particle optics (6 atoms, 9×9×9 k-mesh, 96 bands, k·p interpolation between the k-points): 41 s on 4 vCPUs (Intel Xeon)."]}}